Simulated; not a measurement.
{"title": "Selective deposition: binding and first reactions of OctPO₃H₂ [octylphosphonic acid] on bare TiN(100)", "notation": "A star marks what is bound to the surface.", "series": [{"series": "Selective deposition: OctPO₃H₂ [octylphosphonic acid] on each surface", "what_changes": "the surface"}, {"series": "Selective deposition: each inhibitor on bare TiN(100)", "what_changes": "the inhibitor"}], "method": {"slab": "The slab was cut from the bulk crystal, with 4 atomic layers. The lowest 2 are held at the bulk's places. Its pattern was then repeated in a wider cell. For this record DFT relaxed all but the 80 held atoms of the slab's 160 (Ti₈₀N₈₀), in a periodic cell of 13.36 by 13.36 Å at 90° (1.78 nm²) that is 30 Å high.", "dft": "Plane-wave PAW DFT, with a cutoff of 540 eV (around which the plane waves fade out), a 3×3 mesh of k-points shifted from Γ by 0.5 and 0.5 of a step, Gaussian smearing of 0.2 eV and a dipole correction. Each gas is one molecule in a box, at the same cutoff. Structures were converged on r²SCAN+rVV10's own forces, to 0.03 eV/Å unless a doubt says otherwise, by our optimiser, in which a learned potential only chooses the next point. Each energy is then a single point with a search for lower electronic states, magnetic ones included. The values in optB88-vdW, rev-vdW-DF2 and RPBE are such single points on r²SCAN+rVV10's structures, and not those methods' own minima or saddles. RPBE has no dispersion term, so can put a state that dispersion binds, as it does a large adsorbed molecule, far too high.", "search_for_poses": "Poses of the whole molecule were proposed by the learned potential PET-MAD-S 1.6.0 and another learned potential, from 240 starts and by brief heating. DFT relaxed 6 of the lowest. The bound state is the lowest that stayed whole, of those and of the reactions' own starts, and a lower one may exist.", "search_for_reactions": "The sorts of reaction were chosen by rule, from the molecule's groups and the face's sites. Each was searched with the potential PET-MAD (PET-MAD-S 1.6, learned from r²SCAN without spin), with D3(BJ) added, from many docked starts at a few sites of each kind and from the lowest poses, by climbing from half-made bonds and by driving them. DFT followed the likeliest paths of the likeliest sorts, going by their tops and by how firmly their products are held. A product is its own path's, and a lower one may lie at another site. No barrier was searched for between the gas, the bound state and a path's own start. A lower path, or another reaction altogether, may exist.", "warnings": "The optimiser's points go through the program's interface for dynamics, which can warn of a trajectory's energy whenever the search jumps to an unrelated structure. A real change of electronic state at a given structure shows against its single point, and is then listed as a doubt.", "states": "All of these are r²SCAN+rVV10's, unless a key names another method. An atom's number is its place in the cell, and a bonded neighbour is any atom within about 1.3 times the sum of the covalent radii, which at a saddle can be a mere contact. Energies count from the surface before the step, with any arriving gas far away. An imaginary wavenumber is from DFT's curvature along a direction that the optimiser's model gave, so its size is a lower limit. Where a molecule has no bound empty level, its LUMO is a state of its box. A d band's centre is taken from 10 eV below the Fermi level to 5 eV above. The dipole is the whole cell's, and is positive where its positive end is on top. Positions are those of the molecule and the atoms that hold it, with the vacuum along +z."}, "known_errors": ["This method's transition states missed our check against measurements: r²SCAN+rVV10 put 18 of 19, mostly of small molecules on silicon and metals, lower against the gas than experiments do, and was off by 0.38 eV on average (76% of their mean size, or 3.7 decades in a rate at 250 °C), and rev-vdW-DF2 by 0.30 eV (59%). A second check judged r²SCAN+rVV10's mean errors by pass marks that we fixed beforehand. Its measurements are mostly of small molecules, and its desorptions mostly of weakly bound ones, near 200 K. The 55 free-energy barriers to desorption from metals were 22% off, mostly too high, which passes, but is no better than guessing one value for all (rev-vdW-DF2 was 30% off, mostly too low, and misses). Without Au and Ag r²SCAN+rVV10's error is 32%, which would miss. The 31 on bare oxides and graphite were 18% off, which passes (rev-vdW-DF2 was 29% off, and misses). The 20 prefactors of desorption were 1.5 decades off, mostly too high, which only just passes, but is no better than guessing one value for all. The 16 free-energy barriers to a first reaction on metals were 26% off, mostly too low, which misses (rev-vdW-DF2 was 26% off, mostly too low, and misses). The 14 free-energy barriers to a layer's decomposition on metals were 51% off, mostly too high, which misses, and is no better than guessing one value for all (rev-vdW-DF2 was 50% off, and misses). The worst was four times too high, in a perfect layer that left its fragments no free site, and 3 more layers gave no value. The 10 chances that a precursor reacts at a collision were 4.2 decades off, too high in 8, which misses, and is no better than guessing one value for all (rev-vdW-DF2 was 4.0 decades off, too high in 8, and misses). About half of those references are our estimates from the dose that saturates a face, whereas the calculation is for its best site. The 12 chances that H₂ or CH₄ reacts at a collision with a metal were 1.6 decades off, too high in 12, which passes (rev-vdW-DF2 was 1.0 decades off, too high in 10, and passes). The 43 full layers' densities were 27% off, which misses. On metals the outcome was right for 42 of 43 molecules that react on heating, and 18 of 27 that leave whole, which misses. Another 5 of its slowest cases hadn't ended. No rate was checked for a precursor of Mo, Ru or Hf, on a native oxide, or for any precursor on a layer.", "In r²SCAN+rVV10, 39 bound states moved by 0.02 eV on average (1% of the binding), and by 0.2 eV at most. The tops of 34 fastest reactions moved by 0.11 eV (11% of the barrier): four were lower by 0.1 to 0.5 eV, and three were higher, the worst by 0.8 and 1.2 eV. Once a slower reaction's top fell by 0.5 eV, which made it the fastest. Both searches share their potentials and their rules for sites, so they can miss the same path.", "Outside the rates, energies are electronic ones, extrapolated to no smearing, with no zero-point, thermal or entropy terms and no spin–orbit coupling. They hold for this slab and coverage, and the slab's size wasn't varied for this case.", "The face is one ideal slab, without steps, defects or impurities other than any that its description names, and it carries one such molecule in each cell.", "These are calculated steps on ideal slabs, and no forecast of whether or where a film grows, even where the methods agree. A rule that we built on such steps called 22 of 50 published cases of selective deposition rightly (44%), where always saying “no selectivity” gets 25."], "doubts": ["Some of these results are doubtful; see the notes after them."], "binding": {"value": {"quantity": "adsorption energy, which is negative where it binds. With its sign turned it's the barrier to desorption, if none lies in the way of adsorption", "eV": {"r²SCAN+rVV10": -2.24, "optB88-vdW": -2.08, "rev-vdW-DF2": -1.81, "RPBE": 0.83}, "agreement": "The slab's 3 methods with dispersion agree on the sign, and span 0.43 eV, or 19% of r²SCAN+rVV10's value. RPBE, without dispersion, has the opposite sign to r²SCAN+rVV10."}, "relaxed_poses_above_the_lowest_in_r²SCAN+rVV10_eV": "0.00 (it reacted), 0.02 (it reacted), 0.22 (it reacted), 0.78, 0.81, 0.81. These are the relaxations' own energies, before any search for a lower magnetic state.", "held_by": "1 bond between its P and the face's N, 3 bonds between its O and the face's Ti and 1 hydrogen bond between its H and the face's N", "shortest_distances_Å": {"its P to the face's N": 1.66, "its O to the face's Ti": 2.1, "its H to the face's N": 2.38}, "its_most_stretched_bond": "P–O, by 16%", "states": {"the surface alone": {"bonded_neighbours_Å": {"Ti122": "N102 2.00, N157 2.12, N143 2.12, N151 2.12, N152 2.12", "N152": "Ti138 2.12, Ti134 2.12, Ti122 2.12, Ti135 2.12, Ti98 2.16"}, "bader_charges_e": {"Ti122": 1.84, "N152": -1.78}, "work_function_eV": 2.78, "d_band_centres_from_the_fermi_level_eV": {"Ti122": 0.6}, "dipole_e_Å": -0.21}, "the free molecule": {"bonded_neighbours_Å": {"P169": "O170 1.47, O171 1.60, O172 1.60, C168 1.79", "O171": "H190 0.96, P169 1.60"}, "bader_charges_e": {"P169": 3.63, "O171": -1.4}, "homo_lumo_gap_eV": {"r²SCAN+rVV10": 6.79}}, "the bound molecule": {"bonded_neighbours_Å": {"Ti122": "N157 2.01, N102 2.08, N143 2.12, N151 2.16, N152 2.27, O171 2.10", "N152": "P169 1.66, Ti138 2.18, Ti135 2.26, Ti122 2.27, Ti134 2.37, Ti98 2.47", "P169": "O170 1.55, O172 1.82, O171 1.86, N152 1.66, C168 1.85", "O171": "H190 0.97, P169 1.86, Ti122 2.10"}, "bader_charges_e": {"Ti122": 1.91, "N152": -2.06, "P169": 3.33, "O171": -1.31, "sum over the atoms from the gas": -0.1}, "work_function_eV": 2.79, "dipole_e_Å": -0.23}}, "vibrations": {"method": "r²SCAN+rVV10, harmonic, with imaginary wavenumbers written as negative", "moving_atoms": "C8H19NO3P", "zero_point_energy_less_the_reactants_eV": 0.07, "wavenumbers_per_cm": [3760, 3739, 3110, 3106, 3056, 3047, 3039, 3035, 3029, 3023, 3002, 2996, 2990, 2979, 2977, 2974, 2962, 2915, 2893, 1498, 1492, 1484, 1479, 1472, 1469, 1463, 1458, 1432, 1399, 1383, 1378, 1373, 1347, 1335, 1326, 1313, 1305, 1291, 1271, 1251, 1230, 1218, 1193, 1136, 1096, 1075, 1073, 1067, 1054, 1046, 1014, 998, 992, 970, 941, 916, 904, 862, 824, 775, 727, 723, 712, 681, 636, 628, 570, 539, 519, 496, 466, 457, 443, 410, 405, 383, 367, 309, 296, 257, 248, 244, 216, 198, 178, 174, 166, 151, 143, 137, 112, 88, 86, 70, 62, 40]}, "positions_Å": "Ti98 3.33 3.34 10.17; N102 2.68 1.35 10.26; Ti122 2.66 1.21 12.33; Ti134 1.19 4.04 12.38; Ti135 4.07 5.46 12.32; Ti138 5.45 2.63 12.23; N143 4.70 0.65 12.37; N151 0.64 1.99 12.35; N152 3.43 3.32 12.64; N157 2.00 -0.69 12.40; C161 12.85 6.02 15.69; C162 11.99 4.77 15.85; C163 10.51 5.08 15.74; C164 9.57 3.90 15.96; C165 8.12 4.34 15.80; C166 7.04 3.27 15.92; C167 5.67 3.91 15.64; C168 4.53 2.93 15.39; P169 3.14 3.43 14.27; O170 1.67 3.86 14.51; O171 2.65 1.64 14.39; O172 3.69 5.16 14.39; H173 12.69 6.72 16.52; H174 13.91 5.77 15.65; H175 12.58 6.56 14.78; H176 12.28 4.04 15.08; H177 12.20 4.30 16.81; H178 10.30 5.52 14.75; H179 10.25 5.88 16.45; H180 9.80 3.11 15.23; H181 9.73 3.47 16.95; H182 8.01 4.82 14.81; H183 7.91 5.14 16.52; H184 7.07 2.79 16.91; H185 7.23 2.47 15.18; H186 5.41 4.59 16.45; H187 5.80 4.53 14.76; H188 4.89 2.00 14.93; H189 4.06 2.58 16.32; H190 1.72 1.69 14.64; H191 2.87 5.64 14.52"}, "reactions": [{"sort": "scission of its O–H bond at the face's N", "equation": "OctPO₃H₂ → C₈H₁₈O₃P* + H*, by O–H scission, with the H going to the face's N", "reacting_bonds": {"where_the_path's_search_began": "with the molecule's H brought to an N atom bonded to five Ti, and its O to a Ti atom bonded to five N", "bonds_to_form": ["H190–N150"], "bonds_to_break": ["O171–H190"], "pairs_that_the_search_drew_together": ["O170–Ti132"]}, "outcome": "No barrier was found along this path. DFT followed it downhill to the reacted state. It starts 2.21 eV below the reactants apart, with the gas's nearest atom 1.5 Å from one of the surface's. That took a rough scan of the bonds' lengths out of a shallow minimum, which rose by no more than 0.01 eV.", "doubts": ["Some of these results are doubtful; see the notes after them."], "values": [{"quantity": "reaction energy with all the products on the surface, from the reactants apart", "eV": {"r²SCAN+rVV10": -3.02, "optB88-vdW": -2.87, "rev-vdW-DF2": -2.54, "RPBE": -0.3}, "agreement": "The slab's 3 methods with dispersion agree on the sign, and span 0.48 eV, or 16% of r²SCAN+rVV10's value. RPBE, without dispersion, has the same sign as r²SCAN+rVV10."}], "states": [{"state": "the path's start", "is": "a minimum", "energy_eV": -2.21, "lengths_Å": {"H190–N150": 1.55, "O171–H190": 1.07, "O170–Ti132": 2.15}, "bonded_neighbours_Å": {"Ti132": "N155 2.08, N112 2.10, N156 2.12, N149 2.14, N150 2.19, O170 2.15", "N150": "Ti121 2.15, Ti133 2.15, Ti127 2.16, Ti81 2.19, Ti132 2.19", "O170": "P169 1.50, Ti132 2.15", "O171": "H190 1.07, P169 1.56", "H190": "O171 1.07"}, "bader_charges_e": {"Ti132": 1.93, "N150": -1.8, "O170": -1.55, "O171": -1.49, "H190": 0.6, "sum over the atoms from the gas": -0.18}, "work_function_eV": 2.49, "dipole_e_Å": 0.07}, {"state": "the path's end", "is": "a minimum", "energy_eV": -3.02, "lengths_Å": {"H190–N150": 1.02, "O171–H190": 2.09, "O170–Ti132": 2.14}, "bonded_neighbours_Å": {"Ti132": "N155 2.02, N112 2.11, N149 2.14, N156 2.14, N150 2.27, O170 2.14", "N150": "H190 1.02, Ti121 2.18, Ti133 2.20, Ti81 2.23, Ti132 2.27, Ti127 2.28", "O170": "P169 1.52, Ti132 2.14", "O171": "P169 1.52, Ti127 2.13", "H190": "N150 1.02"}, "bader_charges_e": {"Ti132": 1.94, "N150": -1.69, "O170": -1.55, "O171": -1.54, "H190": 0.39, "sum over the atoms from the gas": -0.47}, "work_function_eV": 2.63, "dipole_e_Å": -0.08, "other_bonds_since_the_reactants": "Ti127–O171 formed"}], "positions_Å": {"the path's end": "Ti81 11.34 14.02 10.22; N112 10.69 12.02 10.27; Ti121 13.45 13.32 12.22; Ti127 9.24 14.74 12.37; Ti132 10.64 11.91 12.37; Ti133 12.06 16.13 12.22; N149 8.65 12.68 12.32; N150 11.41 14.04 12.44; N155 10.01 9.99 12.39; N156 12.70 11.35 12.39; C161 0.85 7.26 15.72; C162 1.58 8.60 15.82; C163 3.09 8.47 15.75; C164 3.80 9.82 15.88; C165 5.32 9.77 15.73; C166 5.92 11.17 15.81; C167 7.43 11.27 15.61; C168 7.83 12.74 15.49; P169 9.54 13.18 15.15; O170 10.41 12.13 14.48; O171 9.52 14.53 14.47; O172 10.11 13.35 16.65; H173 1.08 6.62 16.57; H174 -0.23 7.40 15.68; H175 1.16 6.72 14.81; H176 1.24 9.26 15.01; H177 1.30 9.10 16.76; H178 3.39 8.00 14.80; H179 3.45 7.79 16.53; H180 3.40 10.49 15.11; H181 3.55 10.26 16.85; H182 5.59 9.30 14.77; H183 5.75 9.12 16.50; H184 5.66 11.62 16.77; H185 5.43 11.79 15.04; H186 7.97 10.79 16.43; H187 7.72 10.72 14.70; H188 7.23 13.22 14.70; H189 7.57 13.27 16.41; H190 11.29 14.08 13.46; H191 11.01 13.01 16.70"}, "notes_on_the_results": {"doubts": ["In the path's start the molecule comes within 2.4 Å of its periodic image, so the values are those of a crowded layer."]}}], "other_sorts_that_were_searched": [{"sort": "scission of its O–H bond on the face's metal atoms", "equation": "OctPO₃H₂ → C₈H₁₈O₃P* + H*, by O–H scission, on the face's metal atoms", "outcome": "The potential found no path."}, {"sort": "scission of one of its C–H bonds on the face's metal atoms", "equation": "OctPO₃H₂ → C₈H₁₈O₃P* + H*, by C–H scission, on the face's metal atoms", "outcome": "The potential ranked it behind those above, so DFT didn't follow it."}, {"sort": "scission of one of its C–H bonds at the face's N", "equation": "OctPO₃H₂ → C₈H₁₈O₃P* + H*, by C–H scission, with the H going to the face's N", "outcome": "The potential ranked it behind those above, so DFT didn't follow it."}], "rates": {"about": "Rates are by transition-state theory, from each named method's energies on r²SCAN+rVV10's structures, with a value for each temperature. The spread is the range of the methods' logarithms. rev-vdW-DF2 and optB88-vdW are close kin, so their agreement shows little. Gases are ideal, with their translation, rigid rotation, symmetry number and spin. Calculated vibrations are r²SCAN+rVV10's harmonic ones, of the whole molecule and of the surface's light atoms that it engages. A small imaginary one counts as real, and any under 50 cm⁻¹ is raised to that. Every site is taken to cover 0.2 nm², to match the calculated one, to ignore its neighbours and to trap each molecule that strikes it while it's empty. Desorption follows from that by detailed balance. “At once” marks a constant over kT/h, about 10¹³ s⁻¹, where this theory fails and no spread is given. A reaction's rate is how fast an unreacted site is converted for good, if that were its only reaction. A product can fall back until its by-product leaves, or until a further step uses it up, which is assumed to take a second. Only the time that a site spends unreacted is counted, so a rate can exceed that step's. A reaction with no barrier, whose product lies below the bound molecule, is taken straight from the gas, with no wait as that molecule, so its rate is an upper limit. The rate includes the wait for a molecule, so it can't exceed the collisions, and methods that all reach that limit may still differ on the barrier. Tunnelling, other conformers and a weakly bound molecule's free gliding are left out, so the spread isn't the whole error. These are single steps on an ideal face, and not rates of growth.", "celsius": [150, 250, 350, 450], "gas_pressure_Pa": 10, "log10_collisions_with_a_site_per_second": [4.3, 4.2, 4.2, 4.1], "the_whole_molecule": {"vibrations": "calculated", "entropy_of_adsorption_J_per_mol_K_at_250_C_and_1_bar": -284, "desorption": {"log10_prefactor_per_second_at_250_C": 22.8, "arrhenius_activation_energy_eV_at_250_C": {"r²SCAN+rVV10": 2.17, "rev-vdW-DF2": 1.74, "optB88-vdW": 2.01}, "log10_rate_constant_per_second": {"r²SCAN+rVV10": [-3.1, 1.9, 5.2, 7.6], "rev-vdW-DF2": [2.1, 6.1, 8.8, 10.7], "optB88-vdW": [-1.1, 3.5, 6.6, 8.8], "spread": [5.2, 4.2, 3.6, 3.1]}}, "log10_share_of_sites_taken_if_it_did_not_react": {"r²SCAN+rVV10": [0.0, 0.0, -1.1, -3.5], "rev-vdW-DF2": [0.0, -1.9, -4.6, -6.5], "optB88-vdW": [0.0, -0.1, -2.4, -4.6], "spread": [0.0, 1.9, 3.5, 3.0]}}, "reactions": [{"equation": "OctPO₃H₂ → C₈H₁₈O₃P* + H*, by O–H scission, with the H going to the face's N", "note": "No barrier was found on the path to its product. By r²SCAN+rVV10 at 450 °C its product mostly falls back, so its rate rests on the assumed further step, and would be higher if that is quicker.", "vibrations": "calculated", "log10_rate_of_first_reaching_its_product_per_site_per_second": {"r²SCAN+rVV10": [4.3, 4.2, 4.2, 4.1], "rev-vdW-DF2": [4.3, 4.2, 4.2, 4.1], "optB88-vdW": [4.3, 4.2, 4.2, 4.1], "spread": [0.0, 0.0, 0.0, 0.0]}, "log10_rate_per_site_per_second": {"r²SCAN+rVV10": [4.3, 4.2, 4.2, 3.5], "rev-vdW-DF2": [4.3, 4.2, 3.0, 0.3], "optB88-vdW": [4.3, 4.2, 4.2, 2.5], "spread": [0.0, 0.0, 1.2, 3.2]}}]}, "notes_on_the_results": {"doubts": ["The bound molecule comes within 2.5 Å of its periodic image, so its energy includes that contact.", "The bound molecule's P has become five-fold, by a covalent bond to the face's N. The binding includes that addition, and no barrier to it was searched for."]}, "run_times": ["placing of the adsorbate's starts, by geometry alone: 12 s on 4 vCPUs (Intel Xeon).", "relaxations with a learned potential, and not DFT, 2 runs (191 atoms): 2 to 51 s each on one shared H100.", "anneals by molecular dynamics, and relaxations with a learned potential, and not DFT, 2 runs (191 atoms): 50 to 68 s each on one shared H100.", "search for poses with the learned potential PET-MAD-S 1.6.0 and D3 (191 atoms): 1,851 s on 16 vCPUs (AMD EPYC).", "r²SCAN+rVV10 relaxation, with the learned potential PET-MAD choosing the steps, 8 runs (160 to 191 atoms): 283 to 1,853 s each on 32 vCPUs (AMD EPYC, Intel Xeon).", "r²SCAN+rVV10 single point, with a search for lower electronic states, 4 runs (160 to 191 atoms): 1,054 to 3,499 s each on 32 vCPUs (AMD EPYC, Intel Xeon).", "r²SCAN+rVV10 relaxation of a molecule in the DFT code, with the learned potential PET-MAD choosing the steps (31 atoms): 38 s on 16 vCPUs (AMD EPYC).", "r²SCAN+rVV10 single point of a molecule in the DFT code, with a search for lower electronic states (31 atoms): 72 s on 16 vCPUs (AMD EPYC).", "search for the step's paths with the learned potential PET-MAD and D3(BJ), 4 runs (191 atoms): 1,336 to 4,355 s each on 32 vCPUs (AMD EPYC).", "r²SCAN+rVV10 search for saddles and their ends in the DFT code, with the learned potential PET-MAD choosing the steps (191 atoms): 42,160 s on 32 vCPUs (Intel Xeon).", "a run of the DFT code that needed more memory (191 atoms): 2,954 s on 32 vCPUs (Intel Xeon).", "r²SCAN+rVV10 single point, with a search for lower electronic states (191 atoms): 1,660 s on 60 vCPUs (Intel Xeon).", "rev-vdW-DF2 single point of a molecule in the DFT code, with a search for lower electronic states (31 atoms): 25 s on 16 vCPUs (AMD EPYC).", "optB88-vdW single point of a molecule in the DFT code, with a search for lower electronic states (31 atoms): 92 s on 16 vCPUs (Intel Xeon).", "RPBE single point of a molecule in the DFT code, with a search for lower electronic states (31 atoms): 17 s on 16 vCPUs (AMD EPYC).", "rev-vdW-DF2 single point, with a search for lower electronic states, 2 runs (160 to 191 atoms): 769 to 1,448 s each on 32 vCPUs (AMD EPYC, Intel Xeon).", "optB88-vdW single point, with a search for lower electronic states, 2 runs (160 to 191 atoms): 418 to 454 s each on 32 vCPUs (AMD EPYC).", "RPBE single point, with a search for lower electronic states, 2 runs (160 to 191 atoms): 754 to 1,948 s each on 32 vCPUs (Intel Xeon).", "rev-vdW-DF2 single points on 2 structures in the DFT code, with a search for lower electronic states (191 atoms): 1,011 s on 32 vCPUs (AMD EPYC).", "optB88-vdW single points on 2 structures in the DFT code, with a search for lower electronic states (191 atoms): 1,437 s on 32 vCPUs (Intel Xeon).", "RPBE single points on 2 structures in the DFT code, with a search for lower electronic states (191 atoms): 934 s on 32 vCPUs (AMD EPYC).", "r²SCAN+rVV10 force constants by finite differences in the DFT code, 16 runs (160 to 191 atoms): 808 to 8,120 s each on 32 vCPUs (AMD EPYC, Intel Xeon).", "r²SCAN+rVV10 force constants by finite differences in the DFT code (31 atoms): 1,573 s on 16 vCPUs (AMD EPYC)."]}